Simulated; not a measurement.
{"formula": "HfN", "space_group": "Fm-3m", "property": "sound speeds, the Debye temperature, and rough estimates of the thermal conductivity", "method": {"name": "Christoffel's equation for sound, starting from the crystal as relaxed in r²SCAN+D3", "program": "dft", "run_in": "r²SCAN+D3", "by_quantity": ["Debye temperature, longitudinal speed of sound, transverse speed of sound: r²SCAN+D3, from the elastic constants"], "in_general": "The elastic constants, from strained cells in the ground state's own method, give the speeds and the Debye temperature. Cahill's model gives the conductivity of a glass, and Slack's formula a rough one for the crystal, with no scattering calculated and the anharmonicity guessed from Poisson's ratio. In our test on 51 measured crystals, with r²SCAN's elastic constants, Slack's was typically off by a factor of 2.6, either way. The ground state's own program gives the stresses. Our own scripts fit the elastic constants to them, and apply the published formulas."}, "structure": {"cell": {"a": 4.512}, "sites": [["Hf", "4a", 0, 0, 0], ["N", "4b", 0.5, 0.5, 0.5]], "relaxed_in": "r²SCAN+D3", "starting_structure": "a measured one from the Crystallography Open Database"}, "values": {"longitudinal_sound_speed_of_a_polycrystal_in_km/s": 6.08, "shear_sound_speed_of_a_polycrystal_in_km/s": 3.48, "Debye_mean_of_the_sound_speeds_in_km/s": 3.82, "highest_sound_speed_in_any_direction_in_km/s": 6.73, "lowest_sound_speed_in_any_direction_in_km/s": 3.02, "acoustic_impedance_of_a_polycrystal_in_MRayl": 84.6, "Debye_temperature_from_the_elastic_constants_in_K": 504, "least_lattice_thermal_conductivity_at_300_K_by_Cahill's_model_in_W/(m_K)": 1.2, "lattice_thermal_conductivity_at_300_K_by_Slack's_formula_in_W/(m_K)": null}, "notes_on_the_results": {"notes": ["Sound, from the elastic constants by the DFT code's r²SCAN+D3: in a polycrystal 6.08 km/s lengthwise and 3.48 in shear, from a bulk modulus of 290 GPa, a shear modulus of 169 GPa and a density of 13.92 g/cm³. Its acoustic impedance is 84.6 MRayl.", "The three waves' speeds in km/s are 6.73, 3.02 and 3.02 along a. Over all directions they range from 3.02 to 6.73.", "Debye temperature: 504 K, from a mean speed of 3.82 km/s, which is over the single crystal's directions and weights the slowest waves most.", "Cahill's model gives 1.20 W/(m K) at 300 K for the conductivity that its lattice would have as a glass, which is roughly the least that it could have.", "In r²SCAN+D3 it is a metal, whose electrons carry and scatter heat, so Slack's estimate is left out."]}, "run_times": {"this_calculation": ["r²SCAN+D3 relaxation in a fixed cell for the elastic constants, 2 runs (2 atoms, 26×26×26 k-mesh, 1 step): 10 to 29 s each on 16 vCPUs (Intel Xeon)."]}}